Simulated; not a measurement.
{"material": "amorphous Y₀.₈Nb₀.₂O₁.₇ on GaN", "family": "amorphous insulators on GaN and silicon carbide", "design": {"channel": "GaN", "host": "Y", "guest": "Nb", "share": 0.2, "nitrogen": 0}, "what": "one periodic stack of amorphous Y₀.₈Nb₀.₂O₁.₇ and GaN(0001), with two interfaces", "formula": "Ga120Nb8Y32H18N120O77", "method": "Quenched from the melt with the learned potential PET-MAD, and partly relaxed in r²SCAN with the channel's inner planes held. The barriers use this stack's line-up, HSE06 edges for the channel, and dielectric-dependent PBE0 edges for the vibrating glass. The channel is two mirrored halves, whose backs are capped with hydrogen and face each other across a gap.", "check_against_measurements": {"summary": "Barriers for holes were compared with 18 photoemission values from three groups, mostly of simple oxides on GaN. A change of insulator within one group's values was 0.63 eV off, against 1.03 eV for predicting no change, but among the metal oxides alone it was hardly better than predicting no change. Barriers for electrons failed the same check (1.6 eV off, no better than no change), and oxynitrides, the interface's own dipole and the other properties are unchecked.", "properties": {"barrier for holes": {"bar": "missed, with an error in a change of 0.63 eV, where 0.5 was allowed and predicting no change gives 1.03", "least_change_taken_as_resolved": "0.65 eV"}}, "failed": {"barrier for electrons": "an error in a change of 1.63 eV, against a bar of 0.50 and 1.60 for predicting no change"}}, "known_limit": "Against 12 measured cases on GaN and SiC, ten of this method's conduction edges were within about 0.8 eV, as often high as low. MgO's was about 3 eV too low, and that of an oxide of Al and Ti 1.5 eV too high. So a change in the barrier for electrons between insulators was no better than predicting none.", "caveats": ["By our own rule, a cell is partly crystallised if its cations' strongest Bragg peak is over half a perfect crystal's. Glassy ones have 0.15 to 0.4 of it, and some lie between.", "The hybrid's gaps of these glasses can miss those of real films by about 2 eV either way. Silica's is 9.9 eV against a measured 8.9 (Afanas'ev and Stesmans, 2000), and MgO's barriers on GaN are 2.3 eV for holes and 0.1 for electrons, against a measured 1.2 and 2.8 (Supardan and colleagues, 2019)."], "quench_ps": 13.8, "partly_crystallised": false, "strongest_bragg_peak_of_the_cations": 0.283, "barriers_ev": {"electrons": 1.96, "holes": 0.489}, "r2scan_gap_at_one_k_point_ev": 2.038, "largest_force_left_ev_angstrom": 0.256, "structure_from_learned_potential": {"lattice_angstrom": [[9.567, 5.524, 0.0], [-9.567, 5.524, 0.0], [0.0, 0.0, 47.497]], "sites_fractional": [["Ga", 0.9975, 0.514, 0.5873], ["Ga", 0.1731, 0.839, 0.588], ["Ga", 0.9931, 0.995, 0.5941], ["Ga", 0.1714, 0.3378, 0.5953], ["Ga", 0.3249, 0.6603, 0.5904], ["Ga", 0.333, 0.167, 0.584], ["Ga", 0.504, 0.4967, 0.5927], ["Ga", 0.6478, 0.8222, 0.5917], ["Ga", 0.5109, 0.0078, 0.5891], ["Ga", 0.669, 0.3298, 0.5929], ["Ga", 0.826, 0.6637, 0.5911], ["Ga", 0.8423, 0.1773, 0.5946], ["N", 0.1697, 0.6723, 0.5748], ["N", 0.3416, 0.006, 0.5754], ["N", 0.1622, 0.1657, 0.5797], ["N", 0.3357, 0.4976, 0.5787], ["N", 0.4901, 0.8305, 0.5767], ["N", 0.5028, 0.3314, 0.5774], ["N", 0.6622, 0.6651, 0.577], ["N", 0.8262, 0.9984, 0.5806], ["N", 0.6778, 0.1723, 0.577], ["N", 0.8231, 0.4985, 0.5761], ["N", 0.9981, 0.8329, 0.5782], ["N", 0.0075, 0.3428, 0.579], ["Ga", 0.1678, 0.6672, 0.5347], ["Ga", 0.3348, 0.9997, 0.5345], ["Ga", 0.1637, 0.1667, 0.5364], ["Ga", 0.3336, 0.4993, 0.537], ["Ga", 0.4987, 0.8324, 0.5359], ["Ga", 0.5029, 0.3353, 0.5358], ["Ga", 0.6661, 0.6666, 0.5363], ["Ga", 0.8315, 0.9999, 0.5379], ["Ga", 0.6695, 0.1685, 0.5363], ["Ga", 0.8311, 0.4997, 0.5356], ["Ga", 0.9987, 0.833, 0.5366], ["Ga", 0.0009, 0.3339, 0.5371], ["N", 0.0, 0.5, 0.5226], ["N", 0.1667, 0.8333, 0.5226], ["N", 0.0, 0.0, 0.5226], ["N", 0.1667, 0.3333, 0.5226], ["N", 0.3333, 0.6667, 0.5226], ["N", 0.3333, 0.1667, 0.5226], ["N", 0.5, 0.5, 0.5226], ["N", 0.6667, 0.8333, 0.5226], ["N", 0.5, 0.0, 0.5226], ["N", 0.6667, 0.3333, 0.5226], ["N", 0.8333, 0.6667, 0.5226], ["N", 0.8333, 0.1667, 0.5226], ["Ga", 0.0, 0.5, 0.4814], ["Ga", 0.1667, 0.8333, 0.4814], ["Ga", 0.0, 0.0, 0.4814], ["Ga", 0.1667, 0.3333, 0.4814], ["Ga", 0.3333, 0.6667, 0.4814], ["Ga", 0.3333, 0.1667, 0.4814], ["Ga", 0.5, 0.5, 0.4814], ["Ga", 0.6667, 0.8333, 0.4814], ["Ga", 0.5, 0.0, 0.4814], ["Ga", 0.6667, 0.3333, 0.4814], ["Ga", 0.8333, 0.6667, 0.4814], ["Ga", 0.8333, 0.1667, 0.4814], ["N", 0.1667, 0.6667, 0.4679], ["N", 0.3333, 1.0, 0.4679], ["N", 0.1667, 0.1667, 0.4679], ["N", 0.3333, 0.5, 0.4679], ["N", 0.5, 0.8333, 0.4679], ["N", 0.5, 0.3333, 0.4679], ["N", 0.6667, 0.6667, 0.4679], ["N", 0.8333, 1.0, 0.4679], ["N", 0.6667, 0.1667, 0.4679], ["N", 0.8333, 0.5, 0.4679], ["N", 0.0, 0.8333, 0.4679], ["N", 1.0, 0.3333, 0.4679], ["Ga", 0.1667, 0.6667, 0.4267], ["Ga", 0.3333, 1.0, 0.4267], ["Ga", 0.1667, 0.1667, 0.4267], ["Ga", 0.3333, 0.5, 0.4267], ["Ga", 0.5, 0.8333, 0.4267], ["Ga", 0.5, 0.3333, 0.4267], ["Ga", 0.6667, 0.6667, 0.4267], ["Ga", 0.8333, 1.0, 0.4267], ["Ga", 0.6667, 0.1667, 0.4267], ["Ga", 0.8333, 0.5, 0.4267], ["Ga", 0.0, 0.8333, 0.4267], ["Ga", 1.0, 0.3333, 0.4267], ["N", 0.0, 0.5, 0.4132], ["N", 0.1667, 0.8333, 0.4132], ["N", 0.0, 0.0, 0.4132], ["N", 0.1667, 0.3333, 0.4132], ["N", 0.3333, 0.6667, 0.4132], ["N", 0.3333, 0.1667, 0.4132], ["N", 0.5, 0.5, 0.4132], ["N", 0.6667, 0.8333, 0.4132], ["N", 0.5, 0.0, 0.4132], ["N", 0.6667, 0.3333, 0.4132], ["N", 0.8333, 0.6667, 0.4132], ["N", 0.8333, 0.1667, 0.4132], ["Ga", 0.0, 0.5, 0.372], ["Ga", 0.1667, 0.8333, 0.372], ["Ga", 0.0, 0.0, 0.372], ["Ga", 0.1667, 0.3333, 0.372], ["Ga", 0.3333, 0.6667, 0.372], ["Ga", 0.3333, 0.1667, 0.372], ["Ga", 0.5, 0.5, 0.372], ["Ga", 0.6667, 0.8333, 0.372], ["Ga", 0.5, 0.0, 0.372], ["Ga", 0.6667, 0.3333, 0.372], ["Ga", 0.8333, 0.6667, 0.372], ["Ga", 0.8333, 0.1667, 0.372], ["N", 0.1667, 0.6667, 0.3585], ["N", 0.3333, 1.0, 0.3585], ["N", 0.1667, 0.1667, 0.3585], ["N", 0.3333, 0.5, 0.3585], ["N", 0.5, 0.8333, 0.3585], ["N", 0.5, 0.3333, 0.3585], ["N", 0.6667, 0.6667, 0.3585], ["N", 0.8333, 1.0, 0.3585], ["N", 0.6667, 0.1667, 0.3585], ["N", 0.8333, 0.5, 0.3585], ["N", 0.0, 0.8333, 0.3585], ["N", 1.0, 0.3333, 0.3585], ["H", 0.3333, 1.0, 0.3371], ["H", 0.1667, 0.1667, 0.3371], ["H", 0.3333, 0.5, 0.3371], ["H", 0.5, 0.8333, 0.3371], ["H", 0.6667, 0.6667, 0.3371], ["H", 0.6667, 0.1667, 0.3371], ["H", 0.8333, 0.5, 0.3371], ["H", 0.0, 0.8333, 0.3371], ["H", 1.0, 0.3333, 0.3371], ["Ga", 0.9995, 0.5035, 0.003], ["Ga", 0.1646, 0.8336, 0.0019], ["Ga", 0.0013, 0.0006, 0.9998], ["Ga", 0.1655, 0.3305, 0.9991], ["Ga", 0.3347, 0.6674, 0.0014], ["Ga", 0.3338, 0.1696, 0.008], ["Ga", 0.4979, 0.5034, 0.9992], ["Ga", 0.6713, 0.8394, 0.9994], ["Ga", 0.4974, 0.0038, 0.9985], ["Ga", 0.6679, 0.3336, 0.9969], ["Ga", 0.8315, 0.6655, 0.0017], ["Ga", 0.8321, 0.1697, 0.9975], ["N", 0.1696, 0.6693, 0.0148], ["N", 0.3318, 0.001, 0.0144], ["N", 0.1645, 0.1647, 0.0146], ["N", 0.331, 0.4993, 0.0137], ["N", 0.5022, 0.8365, 0.0122], ["N", 0.5026, 0.337, 0.0128], ["N", 0.6652, 0.6698, 0.0133], ["N", 0.8369, 0.0057, 0.0129], ["N", 0.6651, 0.1686, 0.0128], ["N", 0.8294, 0.499, 0.014], ["N", 0.9977, 0.8326, 0.0142], ["N", 0.9999, 0.334, 0.0127], ["Ga", 0.1674, 0.6668, 0.0555], ["Ga", 0.3338, 0.9986, 0.0558], ["Ga", 0.1645, 0.1663, 0.0558], ["Ga", 0.3329, 0.4996, 0.0546], ["Ga", 0.5009, 0.8341, 0.0541], ["Ga", 0.5033, 0.3362, 0.055], ["Ga", 0.6663, 0.6676, 0.0545], ["Ga", 0.8337, 0.0013, 0.0541], ["Ga", 0.667, 0.1674, 0.0537], ["Ga", 0.8321, 0.4994, 0.055], ["Ga", 0.9995, 0.8334, 0.055], ["Ga", 0.9995, 0.3323, 0.0542], ["N", 0.0, 0.5, 0.0682], ["N", 0.1667, 0.8333, 0.0682], ["N", 0.0, 0.0, 0.0682], ["N", 0.1667, 0.3333, 0.0682], ["N", 0.3333, 0.6667, 0.0682], ["N", 0.3333, 0.1667, 0.0682], ["N", 0.5, 0.5, 0.0682], ["N", 0.6667, 0.8333, 0.0682], ["N", 0.5, 0.0, 0.0682], ["N", 0.6667, 0.3333, 0.0682], ["N", 0.8333, 0.6667, 0.0682], ["N", 0.8333, 0.1667, 0.0682], ["Ga", 0.0, 0.5, 0.1094], ["Ga", 0.1667, 0.8333, 0.1094], ["Ga", 0.0, 0.0, 0.1094], ["Ga", 0.1667, 0.3333, 0.1094], ["Ga", 0.3333, 0.6667, 0.1094], ["Ga", 0.3333, 0.1667, 0.1094], ["Ga", 0.5, 0.5, 0.1094], ["Ga", 0.6667, 0.8333, 0.1094], ["Ga", 0.5, 0.0, 0.1094], ["Ga", 0.6667, 0.3333, 0.1094], ["Ga", 0.8333, 0.6667, 0.1094], ["Ga", 0.8333, 0.1667, 0.1094], ["N", 0.1667, 0.6667, 0.1228], ["N", 0.3333, 1.0, 0.1228], ["N", 0.1667, 0.1667, 0.1228], ["N", 0.3333, 0.5, 0.1228], ["N", 0.5, 0.8333, 0.1228], ["N", 0.5, 0.3333, 0.1228], ["N", 0.6667, 0.6667, 0.1228], ["N", 0.8333, 1.0, 0.1228], ["N", 0.6667, 0.1667, 0.1228], ["N", 0.8333, 0.5, 0.1228], ["N", 0.0, 0.8333, 0.1228], ["N", 1.0, 0.3333, 0.1228], ["Ga", 0.1667, 0.6667, 0.164], ["Ga", 0.3333, 1.0, 0.164], ["Ga", 0.1667, 0.1667, 0.164], ["Ga", 0.3333, 0.5, 0.164], ["Ga", 0.5, 0.8333, 0.164], ["Ga", 0.5, 0.3333, 0.164], ["Ga", 0.6667, 0.6667, 0.164], ["Ga", 0.8333, 1.0, 0.164], ["Ga", 0.6667, 0.1667, 0.164], ["Ga", 0.8333, 0.5, 0.164], ["Ga", 0.0, 0.8333, 0.164], ["Ga", 1.0, 0.3333, 0.164], ["N", 0.0, 0.5, 0.1775], ["N", 0.1667, 0.8333, 0.1775], ["N", 0.0, 0.0, 0.1775], ["N", 0.1667, 0.3333, 0.1775], ["N", 0.3333, 0.6667, 0.1775], ["N", 0.3333, 0.1667, 0.1775], ["N", 0.5, 0.5, 0.1775], ["N", 0.6667, 0.8333, 0.1775], ["N", 0.5, 0.0, 0.1775], ["N", 0.6667, 0.3333, 0.1775], ["N", 0.8333, 0.6667, 0.1775], ["N", 0.8333, 0.1667, 0.1775], ["Ga", 0.0, 0.5, 0.2187], ["Ga", 0.1667, 0.8333, 0.2187], ["Ga", 0.0, 0.0, 0.2187], ["Ga", 0.1667, 0.3333, 0.2187], ["Ga", 0.3333, 0.6667, 0.2187], ["Ga", 0.3333, 0.1667, 0.2187], ["Ga", 0.5, 0.5, 0.2187], ["Ga", 0.6667, 0.8333, 0.2187], ["Ga", 0.5, 0.0, 0.2187], ["Ga", 0.6667, 0.3333, 0.2187], ["Ga", 0.8333, 0.6667, 0.2187], ["Ga", 0.8333, 0.1667, 0.2187], ["N", 0.1667, 0.6667, 0.2322], ["N", 0.3333, 1.0, 0.2322], ["N", 0.1667, 0.1667, 0.2322], ["N", 0.3333, 0.5, 0.2322], ["N", 0.5, 0.8333, 0.2322], ["N", 0.5, 0.3333, 0.2322], ["N", 0.6667, 0.6667, 0.2322], ["N", 0.8333, 1.0, 0.2322], ["N", 0.6667, 0.1667, 0.2322], ["N", 0.8333, 0.5, 0.2322], ["N", 0.0, 0.8333, 0.2322], ["N", 1.0, 0.3333, 0.2322], ["H", 0.3333, 1.0, 0.2537], ["H", 0.1667, 0.1667, 0.2537], ["H", 0.3333, 0.5, 0.2537], ["H", 0.5, 0.8333, 0.2537], ["H", 0.6667, 0.6667, 0.2537], ["H", 0.6667, 0.1667, 0.2537], ["H", 0.8333, 0.5, 0.2537], ["H", 0.0, 0.8333, 0.2537], ["H", 1.0, 0.3333, 0.2537], ["O", 0.834, 0.6744, 0.8491], ["Y", 0.6939, 0.4699, 0.66], ["Y", 0.0257, 0.8255, 0.8187], ["Y", 0.3667, 0.2759, 0.8653], ["Y", 0.0499, 0.4565, 0.6486], ["O", 0.28, 0.6323, 0.6299], ["O", 0.6825, 0.4929, 0.8014], ["O", 0.4424, 0.4474, 0.9043], ["O", 0.9331, 0.6019, 0.7387], ["O", 0.7469, 0.3008, 0.7563], ["O", 0.8031, 0.0212, 0.6778], ["Y", 0.9168, 0.4155, 0.7184], ["O", 0.3544, 0.4834, 0.7078], ["O", 0.015, 0.0537, 0.8209], ["Y", 0.1941, 0.0456, 0.7549], ["Nb", 0.6728, 0.6257, 0.8264], ["Y", 0.4251, 0.0357, 0.8036], ["O", 0.7301, 0.3035, 0.6924], ["O", 0.8863, 0.2252, 0.6335], ["Y", 0.7903, 0.6439, 0.7631], ["O", 0.8533, 0.192, 0.7941], ["O", 0.7097, 0.8738, 0.9595], ["O", 0.6838, 0.3592, 0.9587], ["O", 0.3453, 0.6626, 0.862], ["O", 0.1836, 0.7804, 0.9115], ["Y", 0.3664, 0.8485, 0.6468], ["O", 0.6533, 0.7046, 0.735], ["O", 0.3145, 0.6534, 0.961], ["O", 0.2648, 0.3343, 0.8228], ["O", 0.4291, 0.1593, 0.7658], ["O", 0.7598, 0.9466, 0.7629], ["Y", 0.3064, 0.5624, 0.8218], ["O", 0.2416, 0.8897, 0.7333], ["Y", 0.7856, 0.9669, 0.8121], ["O", 0.8408, 0.1174, 0.8511], ["O", 0.9224, 0.8367, 0.6839], ["O", 0.2174, 0.8017, 0.6825], ["O", 0.1439, 0.2387, 0.8715], ["O", 0.5767, 0.7635, 0.6284], ["O", 0.1174, 0.5022, 0.9212], ["Y", 0.6331, 0.4907, 0.9302], ["O", 0.0848, 0.4715, 0.753], ["Y", 0.6875, 0.1453, 0.6606], ["Nb", 0.0787, 0.2369, 0.836], ["Y", 0.1659, 0.6937, 0.766], ["O", 0.0501, 0.3629, 0.6887], ["O", 0.7607, 0.3243, 0.8437], ["O", 0.985, 0.6315, 0.7964], ["Y", 0.56, 0.2313, 0.7249], ["O", 0.8905, 0.1791, 0.7339], ["O", 0.4911, 0.5077, 0.9611], ["Y", 0.9623, 0.6981, 0.885], ["Y", 0.3017, 0.4589, 0.9351], ["O", 0.9391, 0.5755, 0.6784], ["O", 0.2104, 0.8809, 0.6254], ["Y", 0.0172, 0.7611, 0.6473], ["O", 0.9794, 0.9822, 0.633], ["O", 0.6544, 0.7881, 0.8419], ["O", 0.5009, 0.5965, 0.7964], ["O", 0.9834, 0.8711, 0.912], ["Y", 0.1474, 0.3297, 0.7313], ["Y", 0.5389, 0.6886, 0.8806], ["Nb", 0.7413, 0.1188, 0.7604], ["Y", 0.5231, 0.7775, 0.7685], ["O", 0.5774, 0.4442, 0.7463], ["O", 0.5332, 0.3751, 0.6942], ["O", 0.0007, 0.54, 0.9645], ["O", 0.8056, 0.6719, 0.6303], ["O", 0.2038, 0.9241, 0.7912], ["O", 0.8161, 0.1789, 0.9594], ["O", 0.1781, 0.3006, 0.9622], ["Y", 0.0272, 0.1597, 0.6648], ["O", 0.6796, 0.316, 0.6313], ["O", 0.4227, 0.208, 0.8256], ["O", 0.5233, 0.5093, 0.8509], ["O", 0.3305, 0.1066, 0.8966], ["O", 0.18, 0.3492, 0.6352], ["O", 0.5953, 0.9864, 0.7926], ["Y", 0.8804, 0.4048, 0.8024], ["O", 0.0075, 0.9763, 0.9612], ["O", 0.505, 0.4653, 0.6306], ["O", 0.0647, 0.4016, 0.8269], ["O", 0.5431, 0.0174, 0.627], ["Nb", 0.8412, 0.8273, 0.9409], ["O", 0.5102, 0.8521, 0.9027], ["Y", 0.3414, 0.8502, 0.8742], ["O", 0.2435, 0.262, 0.7627], ["Nb", 0.707, 0.1621, 0.8621], ["O", 0.9968, 0.5797, 0.6228], ["O", 0.7228, 0.1856, 0.9022], ["O", 0.3288, 0.7307, 0.7961], ["Nb", 0.1654, 0.6625, 0.9432], ["O", 0.4785, 0.0444, 0.6877], ["Y", 0.6279, 0.0041, 0.9351], ["Y", 0.8671, 0.9595, 0.7213], ["O", 0.5684, 0.0208, 0.7363], ["O", 0.8291, 0.5141, 0.9097], ["O", 0.8106, 0.7788, 0.7999], ["Y", 0.7614, 0.8291, 0.6547], ["O", 0.4763, 0.0047, 0.9609], ["O", 0.7075, 0.7135, 0.913], ["O", 0.4423, 0.7777, 0.6834], ["O", 0.9745, 0.8697, 0.7456], ["Nb", 0.3871, 0.8723, 0.7097], ["Y", 0.864, 0.3646, 0.933], ["Y", 0.1959, 0.9861, 0.9289], ["O", 0.3637, 0.7383, 0.7384], ["Nb", 0.5367, 0.5292, 0.7142], ["O", 0.0873, 0.1249, 0.7087], ["Y", 0.0353, 0.7702, 0.7101], ["Y", 0.4142, 0.5641, 0.6538], ["O", 0.619, 0.6293, 0.679], ["Y", 0.4381, 0.3478, 0.7888], ["O", 0.171, 0.8266, 0.9634], ["O", 0.5245, 0.0281, 0.8509], ["O", 0.8143, 0.6751, 0.9619], ["O", 0.1379, 0.8081, 0.8552]]}, "structure_after_r2scan": {"lattice_angstrom": [[9.567, 5.524, 0.0], [-9.567, 5.524, 0.0], [0.0, 0.0, 47.497]], "sites_fractional": [["Ga", 0.9984, 0.5116, 0.5874], ["Ga", 0.1728, 0.8377, 0.5881], ["Ga", 0.9927, 0.9929, 0.5942], ["Ga", 0.1709, 0.3371, 0.5954], ["Ga", 0.3252, 0.6598, 0.5906], ["Ga", 0.3333, 0.1662, 0.5846], ["Ga", 0.5041, 0.4957, 0.5925], ["Ga", 0.6483, 0.8211, 0.5918], ["Ga", 0.5106, 0.0055, 0.589], ["Ga", 0.669, 0.3281, 0.5927], ["Ga", 0.826, 0.6618, 0.5911], ["Ga", 0.8417, 0.1752, 0.5946], ["N", 0.1698, 0.6713, 0.5747], ["N", 0.3415, 0.0052, 0.5756], ["N", 0.1623, 0.1647, 0.5799], ["N", 0.3355, 0.4965, 0.5786], ["N", 0.4908, 0.8289, 0.5765], ["N", 0.5029, 0.3302, 0.5773], ["N", 0.663, 0.6643, 0.5769], ["N", 0.8264, 0.9971, 0.5805], ["N", 0.6775, 0.1705, 0.5769], ["N", 0.8243, 0.4973, 0.5762], ["N", 0.998, 0.8315, 0.5781], ["N", 0.0069, 0.3408, 0.5789], ["Ga", 0.1679, 0.6673, 0.5349], ["Ga", 0.3349, 0.9998, 0.5348], ["Ga", 0.1638, 0.1666, 0.5367], ["Ga", 0.3336, 0.4992, 0.5372], ["Ga", 0.4987, 0.8321, 0.536], ["Ga", 0.5027, 0.335, 0.5359], ["Ga", 0.6662, 0.6665, 0.5364], ["Ga", 0.8313, 0.9997, 0.538], ["Ga", 0.6695, 0.1684, 0.5364], ["Ga", 0.8312, 0.4997, 0.5358], ["Ga", 0.9986, 0.8328, 0.5368], ["Ga", 0.0009, 0.3336, 0.5372], ["N", 0.0, 0.5, 0.5226], ["N", 0.1667, 0.8333, 0.5226], ["N", 0.0, 0.0, 0.5226], ["N", 0.1667, 0.3333, 0.5226], ["N", 0.3333, 0.6667, 0.5226], ["N", 0.3333, 0.1667, 0.5226], ["N", 0.5, 0.5, 0.5226], ["N", 0.6667, 0.8333, 0.5226], ["N", 0.5, 0.0, 0.5226], ["N", 0.6667, 0.3333, 0.5226], ["N", 0.8333, 0.6667, 0.5226], ["N", 0.8333, 0.1667, 0.5226], ["Ga", 0.0, 0.5, 0.4814], ["Ga", 0.1667, 0.8333, 0.4814], ["Ga", 0.0, 0.0, 0.4814], ["Ga", 0.1667, 0.3333, 0.4814], ["Ga", 0.3333, 0.6667, 0.4814], ["Ga", 0.3333, 0.1667, 0.4814], ["Ga", 0.5, 0.5, 0.4814], ["Ga", 0.6667, 0.8333, 0.4814], ["Ga", 0.5, 0.0, 0.4814], ["Ga", 0.6667, 0.3333, 0.4814], ["Ga", 0.8333, 0.6667, 0.4814], ["Ga", 0.8333, 0.1667, 0.4814], ["N", 0.1667, 0.6667, 0.4679], ["N", 0.3333, 1.0, 0.4679], ["N", 0.1667, 0.1667, 0.4679], ["N", 0.3333, 0.5, 0.4679], ["N", 0.5, 0.8333, 0.4679], ["N", 0.5, 0.3333, 0.4679], ["N", 0.6667, 0.6667, 0.4679], ["N", 0.8333, 1.0, 0.4679], ["N", 0.6667, 0.1667, 0.4679], ["N", 0.8333, 0.5, 0.4679], ["N", 0.0, 0.8333, 0.4679], ["N", 1.0, 0.3333, 0.4679], ["Ga", 0.1667, 0.6667, 0.4267], ["Ga", 0.3333, 1.0, 0.4267], ["Ga", 0.1667, 0.1667, 0.4267], ["Ga", 0.3333, 0.5, 0.4267], ["Ga", 0.5, 0.8333, 0.4267], ["Ga", 0.5, 0.3333, 0.4267], ["Ga", 0.6667, 0.6667, 0.4267], ["Ga", 0.8333, 1.0, 0.4267], ["Ga", 0.6667, 0.1667, 0.4267], ["Ga", 0.8333, 0.5, 0.4267], ["Ga", 0.0, 0.8333, 0.4267], ["Ga", 1.0, 0.3333, 0.4267], ["N", 0.0, 0.5, 0.4132], ["N", 0.1667, 0.8333, 0.4132], ["N", 0.0, 0.0, 0.4132], ["N", 0.1667, 0.3333, 0.4132], ["N", 0.3333, 0.6667, 0.4132], ["N", 0.3333, 0.1667, 0.4132], ["N", 0.5, 0.5, 0.4132], ["N", 0.6667, 0.8333, 0.4132], ["N", 0.5, 0.0, 0.4132], ["N", 0.6667, 0.3333, 0.4132], ["N", 0.8333, 0.6667, 0.4132], ["N", 0.8333, 0.1667, 0.4132], ["Ga", 0.0, 0.5, 0.372], ["Ga", 0.1667, 0.8333, 0.372], ["Ga", 0.0, 0.0, 0.372], ["Ga", 0.1667, 0.3333, 0.372], ["Ga", 0.3333, 0.6667, 0.372], ["Ga", 0.3333, 0.1667, 0.372], ["Ga", 0.5, 0.5, 0.372], ["Ga", 0.6667, 0.8333, 0.372], ["Ga", 0.5, 0.0, 0.372], ["Ga", 0.6667, 0.3333, 0.372], ["Ga", 0.8333, 0.6667, 0.372], ["Ga", 0.8333, 0.1667, 0.372], ["N", 0.1667, 0.6667, 0.3585], ["N", 0.3333, 1.0, 0.3585], ["N", 0.1667, 0.1667, 0.3585], ["N", 0.3333, 0.5, 0.3585], ["N", 0.5, 0.8333, 0.3585], ["N", 0.5, 0.3333, 0.3585], ["N", 0.6667, 0.6667, 0.3585], ["N", 0.8333, 1.0, 0.3585], ["N", 0.6667, 0.1667, 0.3585], ["N", 0.8333, 0.5, 0.3585], ["N", 0.0, 0.8333, 0.3585], ["N", 1.0, 0.3333, 0.3585], ["H", 0.3333, 1.0, 0.3371], ["H", 0.1667, 0.1667, 0.3371], ["H", 0.3333, 0.5, 0.3371], ["H", 0.5, 0.8333, 0.3371], ["H", 0.6667, 0.6667, 0.3371], ["H", 0.6667, 0.1667, 0.3371], ["H", 0.8333, 0.5, 0.3371], ["H", 0.0, 0.8333, 0.3371], ["H", 1.0, 0.3333, 0.3371], ["Ga", 0.0001, 0.5024, 0.0026], ["Ga", 0.1651, 0.8315, 0.001], ["Ga", 0.0006, 0.9978, 0.9986], ["Ga", 0.1654, 0.3296, 0.999], ["Ga", 0.336, 0.6659, 0.0006], ["Ga", 0.3338, 0.1686, 0.0071], ["Ga", 0.4984, 0.5018, 0.9986], ["Ga", 0.6721, 0.8378, 0.9988], ["Ga", 0.4986, 0.0025, 0.9985], ["Ga", 0.6687, 0.3312, 0.9968], ["Ga", 0.8315, 0.6636, 0.0014], ["Ga", 0.8335, 0.1685, 0.9976], ["N", 0.1708, 0.6681, 0.0145], ["N", 0.3318, 0.9998, 0.014], ["N", 0.1639, 0.1626, 0.0141], ["N", 0.3319, 0.4981, 0.0135], ["N", 0.503, 0.8349, 0.0122], ["N", 0.5031, 0.3356, 0.0126], ["N", 0.6655, 0.6683, 0.0131], ["N", 0.8377, 0.0038, 0.0126], ["N", 0.6662, 0.1669, 0.0129], ["N", 0.8303, 0.4979, 0.0139], ["N", 0.9985, 0.831, 0.0138], ["N", 0.0005, 0.3336, 0.0129], ["Ga", 0.1675, 0.6667, 0.0551], ["Ga", 0.3336, 0.9985, 0.0553], ["Ga", 0.1643, 0.1659, 0.0553], ["Ga", 0.333, 0.4996, 0.0543], ["Ga", 0.501, 0.8338, 0.0539], ["Ga", 0.5032, 0.336, 0.0546], ["Ga", 0.6663, 0.6675, 0.0543], ["Ga", 0.8338, 0.001, 0.0538], ["Ga", 0.667, 0.1672, 0.0537], ["Ga", 0.8322, 0.4994, 0.0548], ["Ga", 0.9996, 0.8333, 0.0547], ["Ga", 0.9995, 0.3323, 0.0541], ["N", 0.0, 0.5, 0.0682], ["N", 0.1667, 0.8333, 0.0682], ["N", 0.0, 0.0, 0.0682], ["N", 0.1667, 0.3333, 0.0682], ["N", 0.3333, 0.6667, 0.0682], ["N", 0.3333, 0.1667, 0.0682], ["N", 0.5, 0.5, 0.0682], ["N", 0.6667, 0.8333, 0.0682], ["N", 0.5, 0.0, 0.0682], ["N", 0.6667, 0.3333, 0.0682], ["N", 0.8333, 0.6667, 0.0682], ["N", 0.8333, 0.1667, 0.0682], ["Ga", 0.0, 0.5, 0.1094], ["Ga", 0.1667, 0.8333, 0.1094], ["Ga", 0.0, 0.0, 0.1094], ["Ga", 0.1667, 0.3333, 0.1094], ["Ga", 0.3333, 0.6667, 0.1094], ["Ga", 0.3333, 0.1667, 0.1094], ["Ga", 0.5, 0.5, 0.1094], ["Ga", 0.6667, 0.8333, 0.1094], ["Ga", 0.5, 0.0, 0.1094], ["Ga", 0.6667, 0.3333, 0.1094], ["Ga", 0.8333, 0.6667, 0.1094], ["Ga", 0.8333, 0.1667, 0.1094], ["N", 0.1667, 0.6667, 0.1228], ["N", 0.3333, 1.0, 0.1228], ["N", 0.1667, 0.1667, 0.1228], ["N", 0.3333, 0.5, 0.1228], ["N", 0.5, 0.8333, 0.1228], ["N", 0.5, 0.3333, 0.1228], ["N", 0.6667, 0.6667, 0.1228], ["N", 0.8333, 1.0, 0.1228], ["N", 0.6667, 0.1667, 0.1228], ["N", 0.8333, 0.5, 0.1228], ["N", 0.0, 0.8333, 0.1228], ["N", 1.0, 0.3333, 0.1228], ["Ga", 0.1667, 0.6667, 0.164], ["Ga", 0.3333, 1.0, 0.164], ["Ga", 0.1667, 0.1667, 0.164], ["Ga", 0.3333, 0.5, 0.164], ["Ga", 0.5, 0.8333, 0.164], ["Ga", 0.5, 0.3333, 0.164], ["Ga", 0.6667, 0.6667, 0.164], ["Ga", 0.8333, 1.0, 0.164], ["Ga", 0.6667, 0.1667, 0.164], ["Ga", 0.8333, 0.5, 0.164], ["Ga", 0.0, 0.8333, 0.164], ["Ga", 1.0, 0.3333, 0.164], ["N", 0.0, 0.5, 0.1775], ["N", 0.1667, 0.8333, 0.1775], ["N", 0.0, 0.0, 0.1775], ["N", 0.1667, 0.3333, 0.1775], ["N", 0.3333, 0.6667, 0.1775], ["N", 0.3333, 0.1667, 0.1775], ["N", 0.5, 0.5, 0.1775], ["N", 0.6667, 0.8333, 0.1775], ["N", 0.5, 0.0, 0.1775], ["N", 0.6667, 0.3333, 0.1775], ["N", 0.8333, 0.6667, 0.1775], ["N", 0.8333, 0.1667, 0.1775], ["Ga", 0.0, 0.5, 0.2187], ["Ga", 0.1667, 0.8333, 0.2187], ["Ga", 0.0, 0.0, 0.2187], ["Ga", 0.1667, 0.3333, 0.2187], ["Ga", 0.3333, 0.6667, 0.2187], ["Ga", 0.3333, 0.1667, 0.2187], ["Ga", 0.5, 0.5, 0.2187], ["Ga", 0.6667, 0.8333, 0.2187], ["Ga", 0.5, 0.0, 0.2187], ["Ga", 0.6667, 0.3333, 0.2187], ["Ga", 0.8333, 0.6667, 0.2187], ["Ga", 0.8333, 0.1667, 0.2187], ["N", 0.1667, 0.6667, 0.2322], ["N", 0.3333, 1.0, 0.2322], ["N", 0.1667, 0.1667, 0.2322], ["N", 0.3333, 0.5, 0.2322], ["N", 0.5, 0.8333, 0.2322], ["N", 0.5, 0.3333, 0.2322], ["N", 0.6667, 0.6667, 0.2322], ["N", 0.8333, 1.0, 0.2322], ["N", 0.6667, 0.1667, 0.2322], ["N", 0.8333, 0.5, 0.2322], ["N", 0.0, 0.8333, 0.2322], ["N", 1.0, 0.3333, 0.2322], ["H", 0.3333, 1.0, 0.2537], ["H", 0.1667, 0.1667, 0.2537], ["H", 0.3333, 0.5, 0.2537], ["H", 0.5, 0.8333, 0.2537], ["H", 0.6667, 0.6667, 0.2537], ["H", 0.6667, 0.1667, 0.2537], ["H", 0.8333, 0.5, 0.2537], ["H", 0.0, 0.8333, 0.2537], ["H", 1.0, 0.3333, 0.2537], ["O", 0.8247, 0.6655, 0.85], ["Y", 0.6889, 0.4596, 0.6603], ["Y", 0.018, 0.8039, 0.8184], ["Y", 0.3632, 0.2497, 0.8663], ["Y", 0.0468, 0.4518, 0.6503], ["O", 0.2829, 0.6323, 0.6295], ["O", 0.666, 0.4736, 0.8031], ["O", 0.4241, 0.3734, 0.9082], ["O", 0.9247, 0.5771, 0.7386], ["O", 0.7358, 0.2758, 0.7553], ["O", 0.8009, 0.0105, 0.6773], ["Y", 0.9033, 0.3885, 0.7191], ["O", 0.3444, 0.4628, 0.7118], ["O", 0.0169, 0.033, 0.8195], ["Y", 0.1868, 0.0229, 0.7562], ["Nb", 0.6612, 0.607, 0.8269], ["Y", 0.4228, 0.0184, 0.804], ["O", 0.7193, 0.285, 0.6927], ["O", 0.8847, 0.2202, 0.6335], ["Y", 0.7826, 0.6149, 0.7642], ["O", 0.843, 0.1635, 0.7922], ["O", 0.7069, 0.8665, 0.9592], ["O", 0.6855, 0.3499, 0.9587], ["O", 0.346, 0.6607, 0.8647], ["O", 0.1764, 0.7658, 0.9112], ["Y", 0.3641, 0.848, 0.6478], ["O", 0.6437, 0.6782, 0.7368], ["O", 0.3204, 0.6502, 0.9604], ["O", 0.2651, 0.31, 0.826], ["O", 0.4204, 0.1375, 0.7662], ["O", 0.7474, 0.9227, 0.7613], ["Y", 0.3078, 0.5416, 0.8262], ["O", 0.2343, 0.8699, 0.7329], ["Y", 0.7876, 0.9507, 0.8098], ["O", 0.8458, 0.0988, 0.85], ["O", 0.917, 0.8206, 0.6845], ["O", 0.2036, 0.7835, 0.6818], ["O", 0.1375, 0.1998, 0.8735], ["O", 0.5797, 0.7597, 0.6282], ["O", 0.1208, 0.494, 0.9208], ["Y", 0.6281, 0.4717, 0.9299], ["O", 0.0623, 0.4409, 0.7585], ["Y", 0.6855, 0.1335, 0.6603], ["Nb", 0.076, 0.2077, 0.8382], ["Y", 0.1634, 0.6786, 0.7675], ["O", 0.045, 0.3503, 0.69], ["O", 0.7741, 0.3085, 0.8412], ["O", 0.9734, 0.6113, 0.7956], ["Y", 0.5488, 0.215, 0.7249], ["O", 0.8789, 0.1574, 0.7334], ["O", 0.4902, 0.5007, 0.9606], ["Y", 0.9594, 0.6789, 0.884], ["Y", 0.3045, 0.4434, 0.9338], ["O", 0.9289, 0.5562, 0.6778], ["O", 0.2082, 0.8772, 0.6254], ["Y", 0.0174, 0.7509, 0.648], ["O", 0.976, 0.9768, 0.633], ["O", 0.6425, 0.7801, 0.838], ["O", 0.4876, 0.5668, 0.7973], ["O", 0.9703, 0.8505, 0.911], ["Y", 0.1366, 0.3076, 0.7334], ["Y", 0.5519, 0.7141, 0.8788], ["Nb", 0.7241, 0.0914, 0.7592], ["Y", 0.5121, 0.7458, 0.7699], ["O", 0.5697, 0.4192, 0.7465], ["O", 0.5227, 0.3573, 0.6937], ["O", 0.0029, 0.5329, 0.9641], ["O", 0.806, 0.6644, 0.6302], ["O", 0.2005, 0.8966, 0.7911], ["O", 0.8209, 0.1757, 0.9596], ["O", 0.1737, 0.299, 0.9622], ["Y", 0.0251, 0.1528, 0.6651], ["O", 0.6772, 0.3102, 0.6309], ["O", 0.4232, 0.1902, 0.8261], ["O", 0.5148, 0.5094, 0.854], ["O", 0.3203, 0.0547, 0.8927], ["O", 0.1774, 0.3465, 0.6353], ["O", 0.5824, 0.9624, 0.79], ["Y", 0.9084, 0.3843, 0.7986], ["O", 0.0022, 0.9645, 0.9603], ["O", 0.5031, 0.4616, 0.6302], ["O", 0.0677, 0.3746, 0.8281], ["O", 0.5432, 0.0105, 0.6266], ["Nb", 0.8325, 0.8121, 0.9403], ["O", 0.5245, 0.8721, 0.9008], ["Y", 0.3406, 0.8601, 0.875], ["O", 0.2316, 0.2372, 0.7639], ["Nb", 0.7148, 0.151, 0.861], ["O", 0.9993, 0.5732, 0.623], ["O", 0.7352, 0.1836, 0.9011], ["O", 0.3179, 0.694, 0.797], ["Nb", 0.1678, 0.6532, 0.9428], ["O", 0.4689, 0.0168, 0.685], ["Y", 0.6343, 0.0077, 0.9351], ["Y", 0.8647, 0.9425, 0.7211], ["O", 0.5553, 0.0015, 0.7339], ["O", 0.8237, 0.4985, 0.9092], ["O", 0.8018, 0.7564, 0.7996], ["Y", 0.7603, 0.818, 0.6551], ["O", 0.4795, 0.0022, 0.9609], ["O", 0.689, 0.6969, 0.9139], ["O", 0.4232, 0.7501, 0.6834], ["O", 0.969, 0.8495, 0.7459], ["Nb", 0.38, 0.8528, 0.7101], ["Y", 0.8701, 0.3583, 0.9324], ["Y", 0.1848, 0.9673, 0.9275], ["O", 0.3573, 0.7208, 0.7393], ["Nb", 0.5276, 0.5095, 0.715], ["O", 0.081, 0.1118, 0.7088], ["Y", 0.0259, 0.7473, 0.7106], ["Y", 0.4117, 0.5605, 0.6535], ["O", 0.6101, 0.6162, 0.6799], ["Y", 0.4295, 0.3258, 0.7895], ["O", 0.172, 0.8198, 0.9628], ["O", 0.5316, 0.0207, 0.8491], ["O", 0.8126, 0.6647, 0.9618], ["O", 0.1322, 0.7896, 0.8543]]}, "definitions": "The barrier for holes is the channel's valence edge less the insulator's, and that for electrons is the insulator's conduction edge less the channel's. By our own rule, the glass's valence edge passes over one filled level for every 20 anions, which in oxides usually puts it 0.2 to 0.7 eV under the highest, and with nitrogen can put it further. Its conduction edge passes over up to as many empty levels that are spread over fewer than ten atoms.", "run_times": ["r²SCAN and HSE06 on the channel's crystal (4 atoms): 11 s on 16 vCPUs (Intel Xeon).", "melt, quench and vibrations of the glass with PET-MAD, 6 runs (97 atoms): 916 to 1,839 s each on 4 vCPUs (AMD EPYC, Intel Xeon).", "r²SCAN relaxation of the glass in the DFT code, 6 runs (97 atoms): 87 to 740 s each on 16 vCPUs (AMD EPYC, Intel Xeon).", "levels of the glass in the DFT code, once with HSE06 and twice with dielectric-dependent PBE0, 6 runs (97 atoms): 154 to 542 s each on 16 vCPUs (AMD EPYC, Intel Xeon).", "melt and quench of the insulator on the channel with PET-MAD, 10 runs (285 atoms): 639 to 1,618 s each on 16 vCPUs (AMD EPYC, Intel Xeon).", "r²SCAN relaxation of the stack in the DFT code, 10 runs (375 atoms): 324 to 1,164 s each on 16 vCPUs (AMD EPYC, Intel Xeon)."]}